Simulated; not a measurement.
{"property": "core-level binding energies and their shifts (XPS)", "surface": "hydroxylated monoclinic HfO₂(-111), with 2.3 terminal OH and 2.3 bridging OH per nm²", "species": "What this step leaves on the surface.", "step": "First ligand exchange, on hydroxylated monoclinic HfO₂(-111), with 2.3 terminal OH and 2.3 bridging OH per nm²: Zr(NMe₂)₄ binds at O–H and loses NMe₂ as HNMe₂", "equation": "O–H* + Zr(NMe₂)₄ → O–Zr(NMe₂)₃* + HNMe₂", "notation": "A star marks what is bound to the surface. NMe₂ is dimethylamido.", "molecules": ["Zr(NMe₂)₄, tetrakis(dimethylamido)zirconium (TDMAZ)", "HNMe₂, dimethylamine"], "structure_from": "r²SCAN+rVV10 in our DFT code relaxed it, after a search with a learned potential. In that functional the step's energy is -3.56 eV, where a negative one is downhill. That doesn't show that the step occurs, and the product may have lower forms.", "series": ["Core levels after a step on several surfaces: Zr(NMe₂)₄ binds at X–H and loses NMe₂ as HNMe₂, changing the surface", "Core levels after a step on hydroxylated monoclinic HfO₂(-111), with 2.3 terminal OH and 2.3 bridging OH per nm²: M(NMe₂)₄ binds at O–H and loses NMe₂ as HNMe₂, changing the central atom M", "Core levels after a step on hydroxylated monoclinic HfO₂(-111), with 2.3 terminal OH and 2.3 bridging OH per nm²: ZrL₄ binds at O–H and loses L as HL, changing the ligand L", "Core levels after a step on hydroxylated monoclinic HfO₂(-111), with 2.3 terminal OH and 2.3 bridging OH per nm²: a precursor of Zr binds at O–H and loses NMe₂ as HNMe₂, changing the rest of the precursor", "Core levels after a step on hydroxylated monoclinic HfO₂(-111), with 2.3 terminal OH and 2.3 bridging OH per nm²: Zr(NMe₂)₄ loses one NMe₂ after another, the first as it arrives from the gas, changing the number of ligands already lost"], "slab": "The slab was cut from the bulk crystal, with 3 trilayers, of which the lowest is held. Water was split on it, at places that were sought with the learned potential PET-MAD and ranked in r²SCAN+rVV10. Its back has the same ending, which is held too. Here its cell has 78 O, 36 Hf, 29 H, Zr, 6 C and 3 N in all, on 1.31 nm², which makes 0.76 of the added species per nm². A terminal OH can lean over to bridge two Hf at almost no change of energy, so an adsorbate can move it. On the like face of ZrO₂ every OH is bridging.", "definition": "A binding energy is the energy that takes one electron out of that atom's core shell, with the other electrons relaxed and the nuclei held, as in the main line of an X-ray photoelectron spectrum (XPS). It counts from the clean face's vacuum level, with the substrate's own lines held where they are on the clean face, as spectra are aligned in practice. A measured spectrum counts from the sample's Fermi level, and so lies several eV lower, so it's the distances between the lines here, the substrate's included, that compare with one. A shift is this line less the other, so that a positive one is a higher binding energy. Its initial-state part is the change in the depth of the shell's Kohn–Sham level without a hole, and its final-state part is the rest, which is negative where the hole is better screened. Satellites, multiplets and vibrations are left out.", "method": "Plane-wave PAW DFT in VASP 6.6.1, in r²SCAN, HSE06 and PBEsol, all on that one structure, with a cutoff of 450 eV, real-space projectors, Gaussian smearing of 0.05 eV, the Γ point, and the Coulomb kernel cut off across the vacuum. The PAW files are O, Hf_sv_GW, H, Zr_sv, C and N_GW. Each energy is the difference of two self-consistent total energies, with and without the hole (ΔSCF). The hole is spherical and has no spin, and the rest of the core is frozen. The runs have no spin. The electron leaves the slab. Our own classical correction turns the thin slab, with a hole in every cell, into a thick solid with one hole. It treats the hole as a charge in a layered dielectric (after Komsa and Pasquarello, Phys. Rev. Lett. 110, 095505, 2013), whose permittivity is the slab's own answer to a field in r²SCAN. With a hole the bands' fillings are held, with few or no empty bands, so VASP's warnings of too few bands and of their order are expected. The energy is minimised until a step gains under 3 meV, or for at most 16 steps (twice, if those still gain over 30), in PBEsol from the ground state's orbitals, and then in each other functional from the last one's. That aims at the state which grows out of the ground state, though where the hole pulls an empty level down, electrons can drift into it. Charges are Bader's, from critic2, and count the hole's own. They're only a rough guide to a shift, since a hole makes its atom's basin swell, and the border between two atoms of one element moves easily. So a species' gain of Bader electrons overstates what the hole draws from the slab, most of all where its atom is bonded to the surface. A bond here is a distance within about 0.4 Å of the sum of two covalent radii.", "scale": "The calculation gives only differences, so each functional is made to match one measured line of each element, which no shift depends on: Zr 3d5/2 at 178.8 eV from the Fermi level in zirconium (as given by the X-Ray Data Booklet), with HSE06 made to match r²SCAN on ZrCl4 gas instead; N 1s at 405.52 eV in NH3 gas (as given by Jana and Herbert, 2023); C 1s at 290.84 eV in CH4 gas (as given by Wang and Chong, 2025); Hf 4f7/2 at 14.2 eV from the Fermi level in hafnium (as given by the X-Ray Data Booklet), with HSE06 made to match r²SCAN on HfCl4 gas instead; O 1s at 539.9 eV in H2O gas (as given by Ozaki et al., 2016). ", "known_errors": "Our lab check was on OH, water and small molecules on oxides, half of them on TiO₂. r²SCAN missed 14 measured shifts between two lines of one element in one sample by 0.30 eV on average, or 11% of their mean size (HSE06 by 0.31 eV and PBEsol by 0.29 eV), and by 1.1 at most, and had the right sign in 14 of the 14 of 0.2 eV or more. It missed 4 distances between lines of unlike elements by 0.34 eV on average, or 0.16% (HSE06 by 0.26 eV and PBEsol by 0.53 eV), and by 0.5 at most. That met our own marks. It had no case like this one, with such a species on this sort of substrate, so these values' errors may be larger. A transition metal's own line in a compound is less sure: r²SCAN missed 6 measured shifts of Ti, Cr, Fe and Co between gases by 0.45 eV on average, or 18% (HSE06 by 0.30 eV). The scale of Zr and Hf is set in a metallic crystal, and carries over to other materials less well. On such scales r²SCAN's binding energies of gases were off from measurements by -0.1 to +0.1 eV for Sn, -1.2 to -0.3 eV for Ti, -1.1 to -0.3 eV for Cr, +0.3 to +0.4 eV for Fe and +0.2 to +0.9 eV for Co (at most 0.3%), and no other element was tested. A distance between such a line and another element's has that error too, and shifts between like compounds should be surer. On the molecules by which we chose the PAW files, r²SCAN's shifts differed on average from those of all-electron PySCF, whose whole core relaxes, by 0.05 eV for Zr (2%; 4 molecules; 0.05 eV in the final-state part alone), 0.04 eV for N (1%; 8 molecules; 0.02 eV in the final-state part alone), 0.05 eV for C (1%; 10 molecules; 0.03 eV in the final-state part alone), 0.04 eV for Hf (2%; 3 molecules; 0.25 eV in the final-state part alone) and 0.03 eV for O (2%; 8 molecules; 0.05 eV in the final-state part alone). In tests on a few insulators and semiconductors, a line moved by 0.03 eV on average and 0.16 at most with the holes twice as far apart, at the same coverage (21 holes, in PBEsol); by 0.03 eV on average and 0.10 at most with a thicker slab (9 holes, in PBEsol); by 0.01 eV on average and 0.08 at most with a finer k-mesh (15 holes, in PBEsol); by 0.03 eV on average and 0.13 at most with a cutoff of 600 eV and exact projectors (9 holes, in r²SCAN). Between our thin slabs of one compound, the distance of the substrate's own lines from each other varies by up to about 0.4 eV (0.7 in SrTiO₃). No shift of a surface species from a free molecule was checked against measurements, and such a one also has the error of the face's vacuum level. The lines are for this coverage, and include the field of the species in the other cells. In three PBEsol tests outside metals, a quarter of the coverage moved a line by 0.14 to 0.37 eV, or 14 to 27% of the species' change to the vacuum level. A line also depends on its structure: bonds 0.02 Å shorter moved one molecule's Hf 4f by 0.22 eV.", "substrate": {"about": "Its own lines are of a hole on one atom near the clean slab's middle, which is only 5 Å under its outermost atoms, moved by their initial-state shifts to the mean of that element's atoms there.", "binding_energy_eV": {"Hf 4f7/2": {"r²SCAN": 21.33, "HSE06": 21.31, "PBEsol": 20.97}, "O 1s": {"r²SCAN": 535.2, "HSE06": 535.2, "PBEsol": 535.35}}, "standard_deviation_of_those_atoms'_levels_in_r²SCAN_eV": {"Hf": 0.05, "O": 0.21}, "electronic_permittivity_in_the_slab's_middle_in_r²SCAN": 4.5, "change_of_the_vacuum_level_from_the_clean_face's_in_r²SCAN_eV": -0.63}, "lines": [{"line": "Zr 3d5/2", "atom": "Zr1", "which_is": "Zr in C6H18N3Zr, bonded to 3 N, and to 2 O of the surface", "atoms_like_it_with_itself": 1, "bond_lengths_ang": {"N": [2.08, 2.2, 2.22], "surface O": [1.93, 2.22]}, "height_over_the_clean_face's_outermost_heavy_atom_ang": 0.9, "binding_energy_eV": {"r²SCAN": 185.75, "HSE06": 185.76, "PBEsol": 185.45}, "shifts": [{"from": "free Zr(NMe2)4's Zr bonded to 4 N", "eV": {"r²SCAN": 0.53, "HSE06": 0.54, "PBEsol": 0.52}, "initial-state_part_in_r²SCAN_eV": 1.39, "final-state_part_in_r²SCAN_eV": -0.86}], "in_r²SCAN": {"bader_charge_without_and_with_the_hole_e": [2.43, 2.37], "species'_gain_of_bader_electrons_with_the_hole": 0.39, "correction_for_the_hole's_images_already_included_eV": 2.79}}, {"line": "N 1s", "atom": "N2", "which_is": "N in C6H18N3Zr, bonded to 2 C and Zr, and to Hf of the surface", "atoms_like_it_with_itself": 2, "bond_lengths_ang": {"C": [1.47, 1.47], "Zr": [2.2], "surface Hf": [2.35]}, "height_over_the_clean_face's_outermost_heavy_atom_ang": 0.6, "binding_energy_eV": {"r²SCAN": 403.03, "HSE06": 403.13, "PBEsol": 403.18}, "shifts": [{"from": "free Zr(NMe2)4's N bonded to 2 C and Zr", "eV": {"r²SCAN": 0.19, "HSE06": 0.26, "PBEsol": 0.16}, "initial-state_part_in_r²SCAN_eV": 1.21, "final-state_part_in_r²SCAN_eV": -1.02}], "in_r²SCAN": {"bader_charge_without_and_with_the_hole_e": [-1.3, -1.22], "species'_gain_of_bader_electrons_with_the_hole": 0.22, "range_of_the_like_atoms'_initial-state_shifts_from_this_one_eV": [0.0, 0.12], "correction_for_the_hole's_images_already_included_eV": 2.71}}, {"line": "C 1s", "atom": "C3", "which_is": "C in C6H18N3Zr, bonded to 3 H and N", "atoms_like_it_with_itself": 6, "bond_lengths_ang": {"H": [1.09, 1.1, 1.1], "N": [1.46]}, "height_over_the_clean_face's_outermost_heavy_atom_ang": 3.4, "binding_energy_eV": {"r²SCAN": 290.71, "HSE06": 290.74, "PBEsol": 290.68}, "shifts": [{"from": "free Zr(NMe2)4's C bonded to 3 H and N (the mean of 8 such atoms, at 290.89 eV in r²SCAN, which lie from 290.81 to 290.98)", "eV": {"r²SCAN": -0.19, "HSE06": -0.18, "PBEsol": -0.19}, "initial-state_part_in_r²SCAN_eV": 0.62, "final-state_part_in_r²SCAN_eV": -0.81}], "in_r²SCAN": {"bader_charge_without_and_with_the_hole_e": [0.4, -0.75], "species'_gain_of_bader_electrons_with_the_hole": 0.15, "range_of_the_like_atoms'_initial-state_shifts_from_this_one_eV": [-0.11, 0.07], "correction_for_the_hole's_images_already_included_eV": 3.05}}, {"line": "N 1s", "atom": "N4", "which_is": "N in C6H18N3Zr, bonded to 2 C and Zr", "atoms_like_it_with_itself": 1, "bond_lengths_ang": {"C": [1.44, 1.46], "Zr": [2.08]}, "height_over_the_clean_face's_outermost_heavy_atom_ang": 2.9, "binding_energy_eV": {"r²SCAN": 402.71, "HSE06": 402.75, "PBEsol": 402.89}, "shifts": [{"from": "free Zr(NMe2)4's N bonded to 2 C and Zr", "eV": {"r²SCAN": -0.14, "HSE06": -0.13, "PBEsol": -0.13}, "initial-state_part_in_r²SCAN_eV": 0.73, "final-state_part_in_r²SCAN_eV": -0.87}], "in_r²SCAN": {"bader_charge_without_and_with_the_hole_e": [-1.3, -1.21], "species'_gain_of_bader_electrons_with_the_hole": 0.21, "correction_for_the_hole's_images_already_included_eV": 2.98}}, {"line": "Hf 4f7/2", "atom": "Hf5", "which_is": "surface Hf bonded to 6 O, and to N of the species", "atoms_like_it_with_itself": 2, "bond_lengths_ang": {"O": [2.09, 2.1, 2.12, 2.12, 2.2, 2.28], "species N": [2.35]}, "height_over_the_clean_face's_outermost_heavy_atom_ang": -1.8, "binding_energy_eV": {"r²SCAN": 21.29, "HSE06": 21.29, "PBEsol": 20.91}, "shifts": [{"from": "the substrate's own line", "eV": {"r²SCAN": -0.04, "HSE06": -0.01, "PBEsol": -0.06}, "initial-state_part_in_r²SCAN_eV": -0.01, "final-state_part_in_r²SCAN_eV": -0.03}], "in_r²SCAN": {"bader_charge_without_and_with_the_hole_e": [2.64, 2.76], "range_of_the_like_atoms'_initial-state_shifts_from_this_one_eV": [0.0, 0.06], "correction_for_the_hole's_images_already_included_eV": 2.48}}, {"line": "O 1s", "atom": "O6", "which_is": "surface O bonded to 3 Hf, and to Zr of the species", "atoms_like_it_with_itself": 1, "bond_lengths_ang": {"Hf": [2.2, 2.21, 2.27], "species Zr": [2.22]}, "height_over_the_clean_face's_outermost_heavy_atom_ang": -1.3, "binding_energy_eV": {"r²SCAN": 535.08, "HSE06": 535.11, "PBEsol": 535.21}, "shifts": [{"from": "the substrate's own line", "eV": {"r²SCAN": -0.12, "HSE06": -0.09, "PBEsol": -0.14}, "initial-state_part_in_r²SCAN_eV": -0.09, "final-state_part_in_r²SCAN_eV": -0.03}], "in_r²SCAN": {"bader_charge_without_and_with_the_hole_e": [-1.37, -0.84], "correction_for_the_hole's_images_already_included_eV": 2.54}}, {"line": "O 1s", "atom": "O7", "which_is": "surface O bonded to Hf, and to Zr of the species", "atoms_like_it_with_itself": 1, "bond_lengths_ang": {"Hf": [2.06], "species Zr": [1.93]}, "hydrogen_bonds": ["accepted from O, 1.89 Å from the H"], "height_over_the_clean_face's_outermost_heavy_atom_ang": 0.0, "binding_energy_eV": {"r²SCAN": 534.94, "HSE06": 534.92, "PBEsol": 535.08}, "shifts": [{"from": "the substrate's own line", "eV": {"r²SCAN": -0.26, "HSE06": -0.27, "PBEsol": -0.27}, "initial-state_part_in_r²SCAN_eV": -0.21, "final-state_part_in_r²SCAN_eV": -0.05}], "in_r²SCAN": {"bader_charge_without_and_with_the_hole_e": [-1.25, -0.77], "correction_for_the_hole's_images_already_included_eV": 2.65}}], "agreement_of_the_functionals": {"shifts_whose_sign_they_agree_on": 5, "shifts_whose_sign_they_disagree_on": 0, "other_shifts_within_0.1_eV_of_zero_in_one_or_more": 2, "their_mean_span": "0.03 eV, or 16% of the shifts' mean size"}, "clean_face's_top_atoms'_binding_energies_in_r²SCAN_eV": ["O bonded to H and Hf, 0.0 Å deep: 535.96", "Hf bonded to 7 O, 1.9 Å deep: 21.28", "Hf bonded to 7 O, 2.2 Å deep: 21.59", "O bonded to H and 2 Hf, 0.6 Å deep: 536.22", "O bonded to 3 Hf, 1.3 Å deep: 534.75", "O bonded to 3 Hf, 1.2 Å deep: 535.15", "Hf bonded to 6 O, 1.9 Å deep: 21.52", "O bonded to 4 Hf, 2.8 Å deep: 535.51", "O bonded to 3 Hf, 2.0 Å deep: 534.75", "O bonded to 3 Hf, 1.7 Å deep: 535.11", "O bonded to 3 Hf, 3.2 Å deep: 535.19"], "structure": {"about": "In Å, with z along the outward normal. The atoms with lines are numbered, and the rest of the species and the slab's nearest atoms follow.", "cell_ang": [[11.87, 0.0, 0.0], [-4.945, 11.033, 0.0], [0.0, 0.0, 26.0]], "atoms": ["Zr1 0.00 0.00 0.00", "N2 1.11 -1.87 -0.30", "C3 -1.68 -0.40 2.49", "N4 -0.32 -0.14 2.05", "Hf5 0.97 -1.96 -2.65", "O6 0.55 0.14 -2.14", "O7 -1.73 0.00 -0.85", "C 0.55 -0.01 3.20", "H 0.23 0.81 3.86", "H 0.57 -0.93 3.80", "H 1.58 0.21 2.89", "H -1.74 -1.34 3.07", "H -2.36 -0.49 1.63", "H -2.06 0.41 3.13", "C -0.38 2.83 0.27", "N 0.83 2.05 -0.12", "C 1.89 2.43 0.83", "H -1.22 2.63 -0.39", "H -0.18 3.90 0.23", "H -0.68 2.57 1.29", "H 2.74 1.76 0.76", "H 2.25 3.45 0.63", "H 1.51 2.40 1.86", "C 2.34 -1.28 0.25", "C 0.75 -3.04 0.50", "H 2.56 -0.31 -0.23", "H 2.26 -1.14 1.34", "H 3.21 -1.91 0.05", "H -0.27 -3.36 0.27", "H 1.44 -3.88 0.31", "H 0.81 -2.81 1.57", "H -2.61 -1.65 -1.13", "Hf -1.57 0.51 -2.85", "O 1.01 -2.15 -4.73", "O 2.08 -3.74 -2.82", "O 3.00 -1.35 -2.62", "O -0.31 -3.55 -2.08", "H 3.78 2.05 -1.13", "O 3.26 1.30 -1.53", "Hf 1.46 2.14 -2.40", "O 3.85 -3.85 -0.90", "O -1.09 -1.45 -3.47", "O 0.39 4.02 -2.11", "H 4.70 -3.93 -0.45", "O -0.31 2.10 -3.63", "H -1.92 5.69 -1.15", "O -2.64 2.35 -2.62", "O 4.49 3.61 -0.86", "O -3.54 -0.04 -2.88", "O 2.44 1.11 -3.98", "O -2.44 4.94 -1.52", "O -3.12 -2.40 -1.51", "Hf -1.40 3.94 -3.14", "H 5.33 3.57 -0.39", "Hf 4.06 -3.18 -2.84"]}, "run_times": ["the ground state of a slab in VASP, in PBEsol and then r²SCAN and then HSE06, with its answer to a field (153 atoms): 5,540 s on 16 vCPUs (AMD EPYC).", "a core hole of a slab in VASP, in PBEsol and then r²SCAN and then HSE06, 7 runs (153 atoms): 1,834 to 3,419 s each on 16 vCPUs (AMD EPYC, Intel Xeon)."]}